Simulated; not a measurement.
{"formula": "BaCuCo2Cl8", "space_group": "P-1", "property": "orbital make-up of the electronic states", "method": {"name": "r²SCAN+U+rVV10 (U = 2.3 eV on Co), with Löwdin's projections of the states", "program": "our DFT code", "known_error": "In our tests on eleven compounds of Cr to Ni, VASP's U, which acts on other orbitals than our DFT code's, gave the d states 1 to 9 points more of the valence edge, in one made the lowest empty state another band's, and moved the d states' centre up by up to 0.4 eV and the anion's p down by up to 0.6 in the five where those were compared, while another choice of orbitals often changes a share by 10 to 60% of itself."}, "notes": ["Our DFT code projects the states on free atoms' orbitals, made orthogonal by Löwdin's method, and our own script averages over energy, so counts and shares are approximate.", "A shell's centre is the mean energy of the middle 80% of its filled states, over all its element's atoms, and its marks are the means around their 10% and 90% points. Its count includes its share of the bonds, so a formally empty shell has one too.", "Energies are from the valence-band top, and states are counted down to −12 eV, or −17 for Ba 5p and Cl 3p. A shell may have gaps between its marks, so its centre is a mean and needn't be a level. Weight in a distant band can pull a mark far out, and the centre too.", "The U lowers the filled states of the shell that it acts on and raises the empty ones, so these figures depend on its size.", "The shares of the highest filled and the lowest empty state are means over any states that are degenerate with them. Those within 0.3 eV can differ, since a flatter band nearby can outweigh that state.", "The rest of the states lies in shells that aren't named, such as most elements' outer s, or in no orbital, as between the atoms. Most metals' empty p shells aren't projected on, so their neighbours' counts and shares take in part of that weight.", "The empty d shell of Ba is projected on for the shares, and not for the counts.", "The d shell of Ba is wide enough to take in part of the neighbours' states, so its weight in the filled states can be too high.", "These states are calculated without spin–orbit coupling, which would split Ba 5p.", "The remaining notes are on the crystal's structure and ground state.", "r²SCAN binds monovalent Cu in halides too weakly against divalent Cu and the metal, by 0.3 to 0.5 eV for each Cu atom in our tests against measurement. So it makes the real CuCl, CuBr and CuI unstable, and halides with less Cu too stable.", "r²SCAN+U+rVV10 can choose the wrong magnetic order, or give one to a crystal that really has none."], "caution": "The crystal's structure or ground state is in some doubt; see the notes after the results.", "values": {"filled_shells": {"Ba 5p": {"electrons_per_atom": 6.0, "centre_eV": -12.11, "lower_mark_eV": -12.2, "upper_mark_eV": -12.0}, "Cu 3d": {"electrons_per_atom": 9.4, "centre_eV": -2.28, "lower_mark_eV": -4.3, "upper_mark_eV": -0.7}, "Co 3d": {"electrons_per_atom": 7.2, "centre_eV": -3.35, "lower_mark_eV": -5.3, "upper_mark_eV": -0.9}, "Cl 3p": {"electrons_per_atom": 5.6, "centre_eV": -2.53, "lower_mark_eV": -4.6, "upper_mark_eV": -0.9}}, "shares_within_0.3_eV_of_the_valence_band_top_percent": {"Cl 3p": 51, "Cu 3d": 42, "Co 3d": 5, "the rest": 2}, "shares_within_0.3_eV_of_the_conduction_band_bottom_percent": {"Cu 3d": 52, "Cl 3p": 44, "Co 3d": 2, "the rest": 3}, "shares_of_the_highest_filled_state_percent": {"Cl 3p": 55, "Cu 3d": 39, "Co 3d": 4, "the rest": 2}, "shares_of_the_lowest_empty_state_percent": {"Cu 3d": 55, "Cl 3p": 39, "Co 3d": 1, "the rest": 4}, "other_spins_edge_below_the_valence_band_top_eV": 0.27, "other_spins_edge_above_the_conduction_band_bottom_eV": 1.99, "top_and_bottom_have_opposite_spins": false}, "structure": {"cell": {"a": 6.028, "b": 6.101, "c": 8.591, "alpha": 92.84, "beta": 92.54, "gamma": 116.69}, "sites": [["Ba", "1a", 0, 0, 0], ["Cu", "1b", 0, 0, 0.5], ["Co", "2i", 0.3437, 0.679, 0.2702], ["Cl", "2i", 0.0179, 0.308, 0.6746], ["Cl", "2i", 0.3, 0.9699, 0.6589], ["Cl", "2i", 0.3242, 0.3131, 0.3168], ["Cl", "2i", 0.3292, 0.6823, 0.0067]], "relaxed_in": "r²SCAN+U+rVV10 (U = 2.3 eV on Co)", "starting_structure": "a calculated one from the Alexandria database"}, "ground_state": {"method": "r²SCAN+U+rVV10", "program": "our DFT code", "energy_above_hull_meV_per_atom": 71, "magnetic_order": "ferrimagnetic", "kind_of_order_is_decided_in_this_method": false}, "notes_on_the_results": {"notes": ["The highest energy at which Ba 5p holds most of the states is −11.99 eV, and the next band begins 6.25 eV above that.", "The remaining notes are on the crystal's structure and ground state.", "The crystal's relaxation began in space group P-3 with 12 atoms in the primitive cell, and didn't keep that symmetry.", "The magnetic order is undecided, since the lowest states are too close to rank with confidence.", "The gap depends on the order: in r²SCAN+U+rVV10 and on the same k-points, another state, with opposed spins and no net moment, has a gap that is 0.12 eV wider.", "The electrons with a U may settle in several states, and this is the lowest that a search found in this cell.", "The crystal has moments on Cu, which has no U, and in our tests on such compounds the gap in r²SCAN+U+rVV10 was typically a third of HSE06's."]}, "run_times": {"this_property": ["Our DFT code, r²SCAN+U+rVV10 single point with density of states, 2 runs (24 atoms, 60 k-points, 315-point k-mesh for the density of states, spin-polarised): 17 to 19 min each on 16 vCPUs (Intel Xeon).", "Of these, the runs added for the analysis of the shells (methods run: r²SCAN+U+rVV10) used 5.2 vCPU-hours.", "Of these, the runs added for the analysis of the band edges (methods run: r²SCAN+U+rVV10) used 4.5 vCPU-hours.", "A calculation may also rest on runs that weren't added for it."]}}